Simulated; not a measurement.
{"film": "amorphous In–Ga–Zn oxide (In:Ga:Zn = 2:1:1)", "defect": "one added F", "series": "Added F atoms in amorphous In–Ga–Zn oxide (In:Ga:Zn = 2:1:1), from site to site", "method": "Plane-wave PAW DFT in our DFT code, at the one k-point (¼, ¼, ¼) and at the film's own fixed lattice. r²SCAN found the structures, with the middle of a smooth cutoff at 330 eV in the searches and then at 540 eV. HSE06, DD-PBE0 and HISS are single points at those structures, at 510 eV. DD-PBE0 has 1/ε∞ = 0.267 of exact exchange, by the film's calculated ε∞, and HISS is a double range-separated hybrid. An even number of electrons was relaxed without spin, and then tested for a lower magnetic state in r²SCAN, but not in the hybrids. \"HSE06, relaxed\" is no single point, but has each structure converged again in HSE06. At each charge DFT relaxed starting structures about the site. Where a first round of those gave a form of the wanted sort, with an even number of electrons, a learned potential proposed more. The lowest form of that sort was taken, which needn't be the lowest in the cell. Where hops were searched, it then settled, step by step, into any lower minimum that it reaches with its charge kept, either over less than 0.2 eV or, if that minimum is no hop away, by a way no higher than its lowest hop. The film wasn't annealed about it. Only the ion F⁻ was searched, between the film's atoms or in the place of an O that it pushes out. The first starts lay within about 3.5 Å of the chosen O, and were followed wherever they relaxed to. A formation energy has the Fermi level at the same method's conduction edge, counts F from ½F₂ at rest, and has Kumagai and Oba's correction for a charge's images. The edges are from a 2×2×2 mesh through Γ. Electrons that spread over more than a quarter of the atoms are the band's, and give no value. Atoms' charges and spins, lengths and harmonic wavenumbers are r²SCAN's, the last with all but the defect's own atoms held. A free energy adds the ideal gases, those atoms' modes and an O₂'s spin states, less the chosen O's three modes for each O of the film that those atoms include or replace, and no other change in the film's vibrations or edges. To see whether the glass itself had relaxed, each of r²SCAN's forms was undone and relaxed, which can miss a gain. A form one hop away wasn't, and may include one. It's the end of a hop that was recorded, and others may end lower. In, Ga and Zn count as bonded to O, F or N within 2.65, 2.35 and 2.5 Å, and to Cl within 0.35 more. Two anions are bonded within 2.1 Å, or 2.3 with Cl. A metal's count of O leaves out an added O₂. Its bond to O is broken or made if it passes that length by 0.15 Å on both sides. Coordinates are in Å from the middle of the defect's anions, or from the O that has most of a lone hole, as are a form's distances to the chosen site and to other forms. The film's change leaves out any atom that is added or taken out, with its bonds.", "film's_making": "The film is modelled by 8 cubic, periodic and stoichiometric cells of 171 atoms, with no surface and no hydrogen of their own. A learned potential cooled each from a melt, at 10 K/ps from 1,900 to 700 K, at no pressure. r²SCAN relaxed the cells to zero pressure, though a cube keeps a shear stress of about 1 GPa, and aged them: it put a vacancy (neutral, and +2) or a proton at each O, or a hydride beside each metal atom, relaxed, undid that and relaxed again, and kept any form that was over 0.04 eV lower with no O–O or metal–metal bond. A wider search can still find lower ones. A sputtered or ALD film isn't made so, and its structure may differ.", "known_errors": "At 30 sites of ten such defects in three compositions, r²SCAN's search was repeated with up to twice the starts and other random shakes. Of their 55 forms, 51 kept their energy within 0.05 eV. The other four differed by 0.3 to 0.5 eV (20 to 35% of r²SCAN's mean gap), two each way, so a search can miss a lower form. In cells four times as large, relaxed again in r²SCAN at the lower cutoff and with no new search, 55 formation energies moved by 0.13 eV, and 39 levels by 0.12 (root mean squares; both about 9% of that gap). Those of charged added O, of two holes and of two trapped electrons moved by up to 0.5. At the same structures, 16 r²SCAN levels differed in VASP by 0.04 eV, and 47 formation energies by 0.08 (root mean squares; 3 and 6% of that gap).", "lab_check": "No energy or level of this defect in an amorphous film was compared with a measurement, so those and their trends with composition are unchecked. In crystals, the enthalpies of making ZnF₂ and GaF₃ from their metals' oxides and F₂, with O₂ given off, were compared with measured ones, at 298 K and with r²SCAN's harmonic modes. HSE06's were 2.5% off (0.05 eV for each F; a root mean square), within our bar of 0.2 eV, r²SCAN's and DD-PBE0's 3%, and HISS's 6%. HSE06's gap of amorphous InGaZnO₄ is 21% under measured ones, and DD-PBE0's and HISS's are 8 to 9% over.", "cell": {"atoms": "In36 Ga18 Zn18 O99", "side_Å": 13.0, "film's_density_g/cm³": 6.1}, "site": "cell 3, site 115, an O that was chosen at random, apart from its cell's others", "cell's_gap_eV": {"r²SCAN": 1.32, "HSE06": 2.39, "DD-PBE0": 3.25, "HISS": 3.36, "HSE06, relaxed": 2.46}, "calculated_static_permittivity_in_the_correction": 13.8, "charges": [{"charge": "−1", "starting_structures": "45", "it_is": "a fluoride ion", "its_anions": [{"atom": "F", "its_metals_(and_how_many_O_each_has)": "Ga at 2.10 Å (4 O), In at 2.22 Å (6 O), Zn at 2.26 Å (4 O)", "Bader_charge_e": -0.82}], "from_the_chosen_site_Å": 2.67, "film's_change": {"furthest_move": "Zn by 0.44 Å", "bonds_broken": "1 Zn–O", "bonds_made": "1 In–O"}, "atoms_within_3.5_Å_xyz": "F 0.00 0.00 0.00; Ga -1.92 0.52 -0.67; In 0.38 -2.16 -0.34; Zn 0.21 1.75 1.42; O -1.56 1.87 0.65; O -2.13 -1.35 -0.37; O 1.49 -1.07 -1.86; O 2.14 1.25 1.25; O 0.10 -2.10 1.92; In 2.78 0.28 -0.62; O 2.40 -1.52 0.61; O -1.38 0.96 -2.37; In 1.74 -0.59 2.30; O 0.06 0.53 3.05; O 1.88 1.71 -1.79; In 0.62 0.53 -3.08", "its_own_atoms'_wavenumbers_cm⁻¹": [359, 290, 205], "formation_energy_eV": {"r²SCAN": -3.24, "HSE06": -3.19, "DD-PBE0": -3.6, "HISS": -3.9, "HSE06, relaxed": -3.21}, "of_which_the_images'_correction_in_r²SCAN_eV": 0.1, "to_add_for_a_free_energy_eV": {"against": "1 bar of F₂", "100 °C": 0.33, "250 °C": 0.45}}], "note_on_the_runs": "A run of rough relaxations has up to four, with the time of all and the steps of the longest.", "run_times": ["rough r²SCAN relaxations of a search, in our DFT code, 13 runs (171 to 172 atoms): 69 to 1,120 s each on 4 vCPUs (AMD EPYC, Intel Xeon).", "relaxations with a learned potential, and not DFT (172 atoms): 7 s on one shared H100.", "r²SCAN relaxation and single point, in our DFT code, 3 runs (171 to 172 atoms): 244 to 523 s each on 8 vCPUs (AMD EPYC, Intel Xeon).", "single points in HSE06, DD-PBE0, HISS, with the search for lower states, in our DFT code (172 atoms): 48 s on one H100.", "HSE06 relaxation and single point, in our DFT code (172 atoms): 24 s on one H100.", "r²SCAN force constants by finite differences, in our DFT code, 2 runs (171 to 172 atoms): 226 to 305 s each on 8 vCPUs (AMD EPYC).", "the molecule F₂ in each method, with its modes, in our DFT code (2 atoms): 270 s on 8 vCPUs (AMD EPYC).", "rough r²SCAN relaxations of a search, in our DFT code (171 atoms): 52 s on 8 vCPUs (AMD EPYC).", "single points in HSE06, DD-PBE0, HISS, with the search for lower states, in our DFT code (171 atoms): 40 s on one H200.", "HSE06 relaxation and single point, in our DFT code (171 atoms): 24 s on one H200.", "single points in r²SCAN, HSE06, DD-PBE0, HISS, with the search for lower states, in our DFT code (171 atoms): 134 s on one H200.", "single points in HSE06, with the search for lower states, in our DFT code (171 atoms): 36 s on one H200."]}